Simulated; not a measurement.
{"formula": "Fr5RbF6", "space_group": "C2/m", "property": "spin–orbit splittings at the band edges", "method": {"name": "r²SCAN with spin–orbit coupling", "program": "dft", "known_error": "In our tests on 11 semiconductors with no atom heavier than tellurium, r²SCAN's split-off energies were typically 5% under the measured ones (in Carrier and Wei, arXiv:cond-mat/0403409), while its gaps are usually too narrow, and its spin splittings have had only one test against measurement (Sakano et al., arXiv:1205.3005)."}, "notes": ["The bands, and so the gap, were made self-consistent with spin–orbit coupling, with no atom moved.", "The crystal has an inversion, which with time reversal keeps every level twofold, so no band's spins are split.", "Coordinates of k are in the reciprocal axes of the conventional cell.", "The remaining notes are on the crystal's structure and ground state.", "Nearly all the compounds of Fr from which the hull is built are copies of like elements' compounds, so a missing competing phase is likelier than usual.", "The gap of a halide in r²SCAN is typically 25 to 35% too narrow, by our tests.", "With spin–orbit coupling a gap in r²SCAN is usually too narrow, so it needn't be nearer the real one than the gap without."], "structure": {"cell": {"a": 7.453, "b": 12.902, "c": 7.447, "beta": 109.54}, "sites": [["Fr", "2a", 0, 0, 0], ["Fr", "4g", 0, 0.3331, 0], ["Fr", "4h", 0, 0.1666, 0.5], ["Rb", "2d", 0, 0.5, 0.5], ["F", "4i", 0.2648, 0, 0.7432], ["F", "8j", 0.2383, 0.3419, 0.7406]], "relaxed_in": "r²SCAN", "starting_structure": "a guess, made by putting other elements into another crystal's structure, with its cell estimated from like compounds, by learned potentials and a fit to DFT's volumes"}, "values": {"r²SCAN_gap_without_the_coupling_eV": 5.27, "r²SCAN_gap_with_the_coupling_eV": 5.12, "valence_top_at": "zone-boundary point k = (0, 1, 0)", "conduction_bottom_at": "Γ", "valence_spin_splitting_meV": 0, "valence_spin_splitting_coefficient_α_eV_Å": 0, "conduction_spin_splitting_meV": 0, "conduction_spin_splitting_coefficient_α_eV_Å": 0}, "ground_state": {"method": "r²SCAN", "program": "dft", "energy_above_hull_meV_per_atom": 7, "magnetic_order": "none"}, "notes_on_the_results": {"notes": ["Without the coupling, neither edge is a threefold level that lies clear of the other bands, so no split-off energy is given."]}, "run_times": {"this_property": ["r²SCAN+SOC single point with band energies (12 atoms, 3×3×3 k-mesh, with a search for the band edges over many further k-points): 8.3 min on 16 vCPUs (Intel Xeon)."]}}